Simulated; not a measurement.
{"formula": "Yb2Au", "space_group": "Pnma", "property": "relaxed structure and formation energy", "method": {"name": "r²SCAN", "program": "our DFT code", "known_error": "On alloys and other crystals with few anions or none in our tests, it missed measured formation enthalpies by 0.05 eV per atom and volumes by 1.5% on average. Its competing phases and elements may have used any of our builds. Put on one zero, their energies agreed within 0.13 meV per atom in nine of ten, but about one magnetic run in fifty ended in another state."}, "notes": ["A learned potential took the relaxation's first steps, and DFT finished it. No distortion of lower symmetry was looked for, except any that an order of spins or orbitals brings, so the crystal may be unstable against one.", "The values with spin–orbit coupling rest on a further run, with no atom moved. All the others leave it out. In our tests on six compounds, our DFT code and VASP differed by 0.01 eV per atom on average in the coupling's effect on the formation energy.", "The hull is built from a list of measured and predicted phases of these elements, in the same method. Most of those were relaxed by a learned potential and then loosely by DFT, which in a few left the potential's cell as it was.", "In our tests the cohesive energies of 22 transition metals missed by 0.4 eV per atom on average, and a compound carries its elements' errors in proportion.", "The states at the Fermi level are averaged over about 0.1 eV.", "A label such as Yb1 counts that element's sites, in the structure's order.", "The formation energy is relative to fcc Yb and fcc Au.", "Our list of phases has no other structure of this formula, so none was compared.", "r²SCAN binds trivalent Yb too weakly, by about 0.6 eV for each Yb atom beyond its usual error, and divalent YbCl₂ by 0.4, in our tests against measurement. It also puts Yb's filled 4f levels too high, which narrows the gap of a compound of divalent Yb or closes it."], "caution": "Some of these results are doubtful; see the notes after them.", "structure": {"cell": {"a": 7.614, "b": 4.522, "c": 9.242}, "sites": [["Yb", "4c", 0.0249, 0.25, 0.1702], ["Yb", "4c", 0.1452, 0.25, 0.5691], ["Au", "4c", 0.2513, 0.25, 0.8803]], "relaxed_in": "r²SCAN", "before_relaxation": {"source": "a calculated one from the Materials Project", "space_group": "Pnma", "cell": {"a": 7.801, "b": 4.565, "c": 9.416}, "sites": [["Yb", "4c", 0.0216, 0.25, 0.1678], ["Yb", "4c", 0.1457, 0.25, 0.5699], ["Au", "4c", 0.2515, 0.25, 0.8835]]}}, "values": {"formation_energy_eV_per_atom": -0.724, "energy_above_hull_meV_per_atom": 0, "cohesive_energy_eV_per_atom": 3.21, "band_gap_eV": 0.0, "states_at_fermi_level_per_eV_per_atom": 0.99, "unenhanced_sommerfeld_coefficient_mJ_per_K2_per_mol_of_atoms": 2.34, "density_g_per_cm3": 11.34, "volume_Å3_per_atom": 26.52, "magnetic_order": "none", "formation_energy_with_spin_orbit_eV_per_atom": -0.761, "band_gap_with_spin_orbit_eV": 0.0, "states_at_fermi_level_with_spin_orbit_per_eV_per_atom": 2.38, "dimensions_of_bonding": 3, "is_polar": false, "nearest_neighbours_Å": {"Yb–Au": 2.96}, "neighbours": {"Yb1": "5 Au (2 at 3.12, 1 at 3.19 and 2 at 3.43 Å) and 8 Yb at 3.51 to 3.89 Å", "Yb2": "4 Au (2 at 2.96, 1 at 2.99 and 1 at 3.04 Å) and 8 Yb at 3.41 to 3.80 Å [distorted cuboctahedron]", "Au": "9 Yb at 2.96 to 3.43 Å"}, "lowest_mixture_of_other_formulas": [{"formula": "Yb7Au3", "space_group": "P6_3mc", "share_of_atoms": 0.556, "formation_energy_eV_per_atom": -0.654, "structure_is_from": "the Materials Project"}, {"formula": "Yb5Au3", "space_group": "I4/mcm", "share_of_atoms": 0.444, "formation_energy_eV_per_atom": -0.792, "structure_is_from": "the Materials Project"}], "energy_above_that_mixture_meV_per_atom": -9}, "measured": ["Measured: volume 27.98 Å³/atom (diffraction)."], "notes_on_the_results": {"notes": ["The relaxed crystal is itself among the listed phases, one from the Materials Project, and the Materials Project or the COD lists a sample in its space group.", "No lower state came from starting with parallel or opposed spins.", "Spin–orbit coupling's change in the states at the Fermi level is so large that it may come from a sharp peak in the density of states, and is then unreliable."]}, "run_times": {"relaxation_and_ground_state": ["Our DFT code, r²SCAN single point, 9 runs (12 atoms): from 20 s (108 k-points, light settings) to 66 s (108 k-points, spin-polarised, light settings) on 4 vCPUs (AMD EPYC), summing to 6.5 min.", "Our DFT code, r²SCAN single point, 3 runs (12 atoms): from 14 s (280 k-points) to 17 s (108 k-points, spin-polarised, light settings) on 16 vCPUs (AMD EPYC), summing to 45 s.", "Our DFT code, r²SCAN relaxation (12 atoms, 108 k-points, 5 steps): 18 s on 16 vCPUs (AMD EPYC).", "Our DFT code, r²SCAN single point with band energies (12 atoms, 144 k-points, bands at 137 k-points): 28 s on 16 vCPUs (AMD EPYC).", "Our DFT code, r²SCAN single point with density of states (12 atoms, 72 k-points, 576-point k-mesh for the density of states): 18 s on 16 vCPUs (AMD EPYC).", "Our DFT code, r²SCAN+SOC single point with density of states (12 atoms, 72 k-points, 576-point k-mesh for the density of states): 75 s on 16 vCPUs (AMD EPYC).", "Together these used 75 vCPU-minutes."]}}